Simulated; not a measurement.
{"formula": "CsRbK2OI2", "space_group": "I4mm", "property": "Bader charges", "method": {"name": "r²SCAN+rVV10, with Bader's analysis of the density", "program": "our DFT code", "known_error": "In our tests on over 100 crystals, our DFT code's and VASP's mean charges of an element differed by 0.01 e in the median, and by about 0.3 e at most, in perchlorates, where our DFT code's match a calculation with all the electrons."}, "notes": ["A Bader charge is not an oxidation state: in a salt it's usually smaller, and in an alloy it also counts how the atoms share the space.", "Our own script averages the atoms' charges, and gives any maximum of the density on a bond between two like atoms of a non-metal or metalloid to those atoms.", "The values leave out spin–orbit coupling.", "The remaining notes are on the crystal's structure and ground state.", "The gap in r²SCAN+rVV10 is typically 20 to 30% too narrow, by our tests."], "structure": {"cell": {"a": 5.37, "c": 18.203}, "sites": [["Cs", "2a", 0, 0, 0], ["Rb", "2a", 0, 0, 0.2987], ["K", "4b", 0, 0.5, 0.1503], ["O", "2a", 0, 0, 0.1515], ["I", "2a", 0, 0, 0.5114], ["I", "2a", 0, 0, 0.7851]], "relaxed_in": "r²SCAN+rVV10", "starting_structure": "a calculated one from the Open Quantum Materials Database"}, "values": {"mean_charges_e": {"Cs": 0.76, "Rb": 0.8, "K": 0.79, "O": -1.5, "I": -0.82}, "mean_basin_volumes_Å3": {"Cs": 39.5, "Rb": 31.2, "K": 21.5, "O": 21.2, "I": 59.5}}, "ground_state": {"method": "r²SCAN+rVV10", "program": "our DFT code", "energy_above_hull_meV_per_atom": 3, "magnetic_order": "none"}, "notes_on_the_results": {"notes": ["The basins leave out 3% of the cell, where the density is under 0.001 electrons per bohr³."]}, "run_times": {"this_property": ["Our DFT code, r²SCAN+rVV10 single point with Bader charges (7 atoms, 147 k-points): 46 s on 4 vCPUs (Intel Xeon)."]}}